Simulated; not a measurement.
{"formula": "Li4U3NpS8", "space_group": "R-3m", "property": "band gap", "method": {"name": "HSE06, without phonons or spin–orbit coupling", "program": "dft"}, "notes": ["HSE06 exaggerates a metal's splitting of the spins, and can make a half-metal of one that really has no such gap, or no moments.", "The calculation keeps the crystal's symmetry, so it could miss a gap that needs orbitals or charges to order, or atoms to pair.", "The remaining notes are on the crystal's structure and ground state.", "A partly filled 5f shell has several states in r²SCAN, and a calculation can end in one that is up to 0.1 eV per atom above the lowest, with another gap and another ranking of the magnetic orders.", "The ground state's moments on uranium and neptunium are the spins alone, without the orbital moments that spin–orbit coupling brings. The real moments on uranium and neptunium, and their order, may be quite different, or they may vanish.", "r²SCAN puts the filled 5f levels of uranium and neptunium too high and the empty ones too low, which can close a gap, and then makes its magnetic order unreliable.", "r²SCAN can give a metal moments that are too large, or that the real one lacks, and can choose the wrong order."], "caution": "Some of these results are doubtful; see the notes after them.", "values": {"band_gap_eV": 0.0, "gap_of_one_spin_eV": 3.45}, "structure": {"cell": {"a": 7.924, "c": 18.786}, "sites": [["Li", "3a", 0, 0, 0], ["Li", "9e", 0.5, 0, 0], ["U", "9d", 0.5, 0, 0.5], ["Np", "3b", 0, 0, 0.5], ["S", "6c", 0, 0, 0.253], ["S", "18h", 0.166, 0.834, 0.0808]], "relaxed_in": "r²SCAN", "starting_structure": "a calculated one from the Alexandria database"}, "ground_state": {"method": "r²SCAN", "program": "dft", "energy_above_hull_meV_per_atom": 43, "band_gap_eV": 0.0, "band_gap_with_spin_orbit_eV": 0.0, "magnetic_order": "ferromagnetic"}, "notes_on_the_results": {"notes": ["The valence and conduction bands overlap, by at least 0.18 eV.", "It is a half-metal in HSE06: the minority spin has a gap of 3.45 eV, with the Fermi level about 2.9 eV above the gap's lower edge.", "HSE06's state is the lower of two that were found with the d or f orbitals filled differently, by 39 meV per atom.", "In r²SCAN it is a half-metal too.", "The remaining notes are on the crystal's structure and ground state.", "The ground state's bands, in r²SCAN, touch or overlap only slightly, and that functional can close a real gap.", "Spin–orbit coupling takes the ground state's density of states at the Fermi level from 0.16 to 0.38 per eV per atom."], "on_the_method": {"known_error": "In our tests HSE06 and r²SCAN disagreed on which magnets are half-metals, as on Co₂MnSi and Co₂FeSi, and we have no test of one spin's gap against measurement."}}, "run_times": {"this_property": ["HSE06 single point with band energies (16 atoms, 50 k-points, bands at 8 k-points, spin-polarised): 26 min on 16 vCPUs (Intel Xeon).", "HSE06 single point with band energies (16 atoms, 50 k-points, bands at 8 k-points, spin-polarised): 8.1 min on 32 vCPUs (Intel Xeon).", "PBEsol+U single point, 3 runs (16 atoms, 2×2×2 k-mesh, spin-polarised): 28 to 91 s each on 4 vCPUs (Intel Xeon), summing to 2.5 min.", "PBEsol+U search for the lowest filling of the orbitals (16 atoms, 2×2×2 k-mesh, spin-polarised, light settings): 3.0 min on 4 vCPUs (Intel Xeon).", "HSE06 single point with band energies, with its SCF unconverged, 4 runs (16 atoms, 50 k-points, bands at 8 k-points, spin-polarised): 2.6 to 5.1 min each on 32 vCPUs (Intel Xeon), summing to 16 min.", "Together these used 20 vCPU-hours."]}}